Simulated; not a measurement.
{"formula": "Mo2Cr4Ga3C3", "space_group": "C2/c", "property": "magnetic ground state among collinear orders", "method": {"name": "r²SCAN", "program": "dft", "known_error": "On metals of V to Ni other than oxides and halides in our tests, it told rightly whether a magnet has a net moment or is an antiferromagnet in 82 of 96, made strong magnets' net moments 14% too large on average, and gave moments to 13 of 22 that have no magnetic order. Its competing phases and elements may have used any of our builds. Put on one zero, their energies agreed within 0.13 meV per atom in nine of ten, but about one magnetic run in fifty ended in another state."}, "notes": ["The moments are spins alone, and a site's is that within a sphere whose radius is about 0.4 of its atom's shortest bond.", "A label such as Cr1 counts that element's sites, in the structure's order.", "r²SCAN puts the magnetic metals Cr, Fe and Co too low in energy beside many of their compounds, so one that has been made can seem unstable, most of all where that element is among its competing phases.", "Plain r²SCAN's moments in the antiferromagnetic metals that we tested were about right where the measured ones are large, but 1 to 2 μB too high where those are about 2 μB or less. Plain r²SCAN also gives moments, small or large, to many metals that have no magnetic order."], "caution": "Some of these results are doubtful; see the notes after them.", "structure": {"cell": {"a": 8.873, "b": 5.151, "c": 12.942, "beta": 103.14}, "sites": [["Mo", "8f", 0.0522, 0.0866, 0.9065], ["Cr", "8f", 0.1115, 0.4111, 0.0848], ["Cr", "8f", 0.2217, 0.4115, 0.4151], ["Ga", "4e", 0, 0.5504, 0.25], ["Ga", "8f", 0.1825, 0.0991, 0.2501], ["C", "4c", 0.25, 0.25, 0], ["C", "8f", 0.0852, 0.2547, 0.5002]], "relaxed_in": "r²SCAN", "starting_structure": "a calculated one from the Open Quantum Materials Database"}, "values": {"magnetic_order": "antiferromagnetic", "kind_of_order_is_decided_in_this_method": true, "net_moment_μB_per_formula_unit": 0.0, "site_moments_μB": {"Mo": [0.08, -0.08], "Cr1": [1.61, -1.61], "Cr2": [1.63, -1.63], "Ga1": [0.06, -0.06], "C2": [0.08, -0.08]}, "list_of_orders": [{"order": "the ground state's order (spins opposed in all of the Cr1–Cr2 pairs at 2.68 Å, none of the Cr2–Cr2 pairs at 2.68 Å and all of the Cr1–Cr1 pairs at 2.69 Å)", "energy_meV_per_magnetic_atom": -56}, {"order": "spins opposed in half of the Cr1–Cr2 pairs at 2.68 Å, all of the Cr2–Cr2 pairs at 2.68 Å and half of the Cr1–Cr1 pairs at 2.69 Å", "energy_meV_per_magnetic_atom": -52}, {"order": "spins opposed in none of the Cr1–Cr2 pairs at 2.68 Å, all of the Cr2–Cr2 pairs at 2.68 Å and all of the Cr1–Cr1 pairs at 2.69 Å", "energy_meV_per_magnetic_atom": -49}, {"order": "parallel spins (1.2 μB on Cr)", "energy_meV_per_magnetic_atom": 0}]}, "ground_state": {"method": "r²SCAN", "program": "dft", "energy_above_hull_meV_per_atom": 19}, "notes_on_the_results": {"notes": ["By their coarse meshes of k-points, the list's energies can be several meV off.", "Spins are parallel out to 2.71 Å, and opposed in all of the Cr1–Cr2 pairs at 2.76 Å and in all of the Cr1–Cr1 pairs at 2.76 Å. The spins form (010) layers 0.9 to 1.7 Å apart, two up and two down.", "This is the lowest state found from 59 collinear starts. The list's distances and energies, per Cr, are from rougher runs with fewer k-points, on the structure relaxed from parallel spins. With the two compared states relaxed and with the full k-points, this state lies 39 meV per Cr below parallel spins. The list leaves out further states, from −43 up."]}}